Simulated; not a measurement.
{"formula": "ScAgGe", "space_group": "P-62m", "property": "Seebeck coefficient against doping and temperature", "of": {"carriers": "electrons"}, "method": {"name": "Boltzmann equation at a constant relaxation time, on r²SCAN's bands with spin–orbit coupling", "program": "The DFT code and BoltzTraP2 26.3.1", "known_error": "In our tests on six undoped semimetals at 300 K, it had the wrong sign in four, and missed the measured coefficients by 9 to 177 μV/K. In later tests with the DFT code on ScAs and WSi₂, whose bands overlap by over 1 eV, it had the right signs, and missed their small coefficients by up to 7 μV/K. Our only test on a doped crystal whose bands overlap by over 0.1 eV in r²SCAN was Cu₃SbSe₄, which is really a semiconductor, and there it missed measured coefficients by up to 340 μV/K."}, "notes": ["BoltzTraP2 interpolated the bands from 543 k-points that symmetry leaves distinct, and misses further points near the edges by about 1 meV.", "Each mass is that of one parabolic band with as many electrons and the same conductivity or Seebeck coefficient. Those are of the electrons alone, and count the undoped crystal's own among them.", "The values without an axis are for grains of all orientations side by side.", "While one sign of carrier conducts, the coefficient depends on how the relaxation time changes with energy, and not on its length. The second set of values has scattering in proportion to the density of states, which in doped crystals missed measurements by more, nearly always falling short, and sometimes had the wrong sign. Among undoped semimetals it had the measured sign in CoSi, NbP, NbAs, TaAs and ScAs, but on r²SCAN's bands not in Fe₂VAl.", "Doping only moves the Fermi level in the static crystal's bands, which is crude at 10²¹ per cm³. Phonon drag and polarons are left out, and whether the crystal can be so doped or so heated isn't calculated."], "caution": "Some of these results are doubtful; see the notes after them.", "structure": {"cell": {"a": 6.886, "c": 4.027}, "sites": [["Sc", "3f", 0.4163, 0, 0], ["Ag", "3g", 0.746, 0, 0.5], ["Ge", "1a", 0, 0, 0], ["Ge", "2d", "1/3", "2/3", 0.5]], "relaxed_in": "r²SCAN", "starting_structure": "a calculated one from the Materials Project"}, "values": {"net_doping_per_cm3": [1e+18, 1e+19, 1e+20, 1e+21], "seebeck_coefficient_microvolt_per_K": {"300 K": [-16, -16, -18, -11], "600 K": [-3, -3, -7, -24], "900 K": [12, 11, 7, -23]}, "seebeck_coefficient_with_scattering_by_density_of_states_microvolt_per_K": {"300 K": [-17, -17, -17, -4], "600 K": [4, 3, 0, -7], "900 K": [18, 18, 16, 2]}, "seebeck_coefficient_by_axis_microvolt_per_K": {"a": {"300 K": [-8, -8, -12, -16], "600 K": [15, 14, 8, -33], "900 K": [29, 28, 22, -28]}, "c": {"300 K": [-20, -20, -21, -9], "600 K": [-13, -13, -16, -20], "900 K": [1, 1, -3, -20]}}, "conductivity_over_relaxation_time_1e18_per_ohm_m_s": {"300 K": [35, 35, 37, 46], "600 K": [39, 39, 40, 46], "900 K": [44, 44, 44, 48]}, "conductivity_over_relaxation_time_by_axis_1e18_per_ohm_m_s": {"a": {"300 K": [18, 18, 19, 22], "600 K": [21, 21, 21, 24], "900 K": [25, 25, 25, 26]}, "c": {"300 K": [70, 70, 73, 93], "600 K": [75, 75, 77, 91], "900 K": [83, 83, 83, 91]}}, "undoped_seebeck_coefficient_microvolt_per_K": {"300 K": -16, "600 K": -3, "900 K": 12}, "undoped_seebeck_coefficient_with_scattering_by_density_of_states_microvolt_per_K": {"300 K": -17, "600 K": 4, "900 K": 18}, "undoped_seebeck_coefficient_by_axis_microvolt_per_K": {"a": {"300 K": -8, "600 K": 15, "900 K": 29}, "c": {"300 K": -20, "600 K": -13, "900 K": 1}}, "undoped_conductivity_over_relaxation_time_1e18_per_ohm_m_s": {"300 K": 35, "600 K": 39, "900 K": 44}, "undoped_conductivity_over_relaxation_time_by_axis_1e18_per_ohm_m_s": {"a": {"300 K": 18, "600 K": 21, "900 K": 25}, "c": {"300 K": 70, "600 K": 75, "900 K": 83}}, "undoped_carriers_of_each_sign_per_cm3": {"300 K": 2.7e+20, "600 K": 3.8e+20, "900 K": 5.1e+20}, "fermi_level_above_the_conduction_band_bottom_eV": {"300 K": [0.08, 0.08, 0.09, 0.2], "600 K": [0.08, 0.08, 0.09, 0.2], "900 K": [0.08, 0.08, 0.09, 0.19]}, "conductivity_mass_in_electron_masses": {"300 K": [0.44, 0.44, 0.46, 0.75], "600 K": [0.57, 0.57, 0.59, 0.8], "900 K": [0.72, 0.72, 0.73, 0.91]}, "seebeck_mass_in_electron_masses": {"300 K": [1.3, 1.3, 1.2, 0.94], "600 K": [1.2, 1.2, 1.2, 1.1], "900 K": [1.2, 1.2, 1.2, 1.1]}, "highest_power_factor_over_relaxation_time_1e10_W_per_m_K2_s": {"300 K": 1.3, "600 K": 2.7, "900 K": 2.6}, "doping_at_that_power_factor_per_cm3": {"300 K": 2e+20, "600 K": 1e+21, "900 K": 1e+21}, "seebeck_coefficient_at_that_power_factor_microvolt_per_K": {"300 K": -18, "600 K": -24, "900 K": -23}, "overlap_of_these_bands_eV": 0.3}, "ground_state": {"method": "r²SCAN", "program": "dft", "energy_above_hull_meV_per_atom": 0, "magnetic_order": "none"}, "notes_on_the_results": {"notes": ["The undoped crystal's own electrons and holes change the coefficient by 10 μV/K or more up to 10²¹ per cm³ at 300 K, up to 10²¹ at 600 K and up to 10²¹ at 900 K, and the second set's often at heavier doping and lower temperature too. Those values, of which some even have their sign reversed, hang on the overlap, and on giving electrons and holes the same relaxation time. r²SCAN can close a real gap. HSE06 gives these bands no gap.", "The bands have an overlap of 0.30 eV, against an overlap of 0.31 eV without spin–orbit coupling. A narrow gap or an overlap can change much with the method, and these results with it.", "Within 0.3 eV of their bottom, the conduction bands have minima at a point near k = (0.2, 0.2, 0) (6 valleys). Here k is in the reciprocal axes of the conventional cell. Valleys with a barrier of under 15 meV between them count as one.", "If the real crystal has a gap, even HSE06 may leave it too narrow or closed, since the structure was relaxed without one, which can move the bonds that set it.", "The undoped values hang on the overlap, and the coefficient above all on the assumption that electrons and holes have the same relaxation time. At 600 K the two sets disagree even in its sign, so the bands alone don't settle it.", "The highest power factor is sought among the dopings of 10¹⁷ to 10²¹ per cm³ that give the coefficient the carriers' own sign, and leave the Fermi level within 0.5 eV of the overlap. At 600 and 900 K it is still rising at one of those limits. At 300, 600 and 900 K its coefficient is under 100 μV/K in size, so the carriers' own conduction of heat would leave a poor thermoelectric."]}, "run_times": {"this_property": ["r²SCAN+SOC single point with band energies, 4 runs (9 atoms, 360 k-points): from 30 s (bands at 35 k-points) to 76 s (bands at 224 k-points) on 16 vCPUs (AMD EPYC), summing to 3.9 min.", "BoltzTraP2, band interpolation and Boltzmann transport (9 atoms, 24 bands, 543 irreducible k-points): 31 s on 4 vCPUs (AMD EPYC).", "BoltzTraP2, band interpolation and search for valleys (9 atoms, 24 bands, 543 irreducible k-points): 23 s on 4 vCPUs (AMD EPYC).", "Together these used 66 vCPU-minutes."]}}